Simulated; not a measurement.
{"formula": "Ti3NbFe2", "space_group": "P4/mmm", "property": "magnetic moments under pressure", "method": {"name": "r²SCAN, from cells of slightly less and more volume with the shape and atoms relaxed, at 0 K", "program": "dft", "known_error": "In our tests of r²SCAN on three strongly magnetic metals, the net moment's fall with pressure was within 12% of the measured one in two of them, but three times too small in YFe₂, and in 29 crystals whose d ln m/d ln V was 1 or more, another meta-GGA found no magnetic order in half, and typically differed by a factor of two in the rest."}, "notes": ["The remaining notes are on the crystal's structure and ground state.", "r²SCAN puts the magnetic metals Cr, Fe and Co too low in energy beside many of their compounds, so one that has been made can seem unstable, most of all where that element is among its competing phases.", "r²SCAN can give a metal moments that are too large, or that the real one lacks, and can choose the wrong order."], "values": {"log_moment_slope_with_log_volume": 8.99, "hydrostatic_bulk_modulus_GPa": 121}, "structure": {"cell": {"a": 2.983, "c": 9.81}, "sites": [["Ti", "1a", 0, 0, 0], ["Ti", "2g", 0, 0, 0.2964], ["Nb", "1d", 0.5, 0.5, 0.5], ["Fe", "2h", 0.5, 0.5, 0.1524]], "relaxed_in": "r²SCAN", "starting_structure": "a calculated one from the Alexandria database"}, "ground_state": {"method": "r²SCAN", "program": "dft", "energy_above_hull_meV_per_atom": 34, "magnetic_order": "ferrimagnetic"}, "notes_on_the_results": {"notes": ["With 2% less and more volume (steps of 0.02 in ln V), and the shape and atoms relaxed, in the same magnetic order, the pressure changes by +2.47 and −2.38 GPa, which is a bulk modulus of 121 GPa. Each 1% of volume changes a by 0.36% and c by 0.28%.", "The integral of the spin density's size, which is 0.73 μB per atom, changes by −19.92% when squeezed and by +16.06% when stretched, so d ln m/d ln V is 8.99. The net moment changes by −0.057 and +0.036 μB per formula unit."]}, "run_times": {"this_property": ["r²SCAN relaxation in a fixed cell, 5 runs (6 atoms, 972 k-points, spin-polarised): from 12 s (1 step) to 34 s (3 steps) on 16 vCPUs (Intel Xeon), summing to 1.8 min."]}}